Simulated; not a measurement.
{"formula": "MgZn2Br6", "space_group": "C2/c", "property": "spin–orbit splittings at the band edges", "method": {"name": "r²SCAN with spin–orbit coupling", "program": "dft", "known_error": "In our tests on 11 semiconductors with no atom heavier than tellurium, r²SCAN's split-off energies were typically 5% under the measured ones (in Carrier and Wei, arXiv:cond-mat/0403409), while its gaps are usually too narrow, and its spin splittings have had only one test against measurement (Sakano et al., arXiv:1205.3005)."}, "notes": ["The bands, and so the gap, were made self-consistent with spin–orbit coupling, with no atom moved.", "The crystal has an inversion, which with time reversal keeps every level twofold, so no band's spins are split.", "The remaining notes are on the crystal's structure and ground state.", "The gap of a halide in r²SCAN+rVV10 is typically 25 to 35% too narrow, by our tests."], "caution": "Some of these results are doubtful; see the notes after them.", "values": {"r²SCAN_gap_without_the_coupling_eV": 3.64, "r²SCAN_gap_with_the_coupling_eV": 3.53, "valence_top_at": "Γ", "conduction_bottom_at": "Γ", "valence_spin_splitting_meV": 0, "valence_spin_splitting_coefficient_α_eV_Å": 0, "conduction_spin_splitting_meV": 0, "conduction_spin_splitting_coefficient_α_eV_Å": 0}, "structure": {"cell": {"a": 12.689, "b": 11.53, "c": 6.79, "beta": 100.57}, "sites": [["Mg", "4e", 0, 0.1042, 0.25], ["Zn", "8f", 0.1868, 0.4169, 0.3184], ["Br", "8f", 0.115, 0.0793, 0.6227], ["Br", "8f", 0.128, 0.2489, 0.1229], ["Br", "8f", 0.1239, 0.4117, 0.6303]], "relaxed_in": "r²SCAN+rVV10", "starting_structure": "a calculated one from the Alexandria database"}, "ground_state": {"method": "r²SCAN+rVV10", "program": "dft", "energy_above_hull_meV_per_atom": 34, "magnetic_order": "none"}, "notes_on_the_results": {"notes": ["Without the coupling, the valence edge at Γ has three levels within 316 meV. With it, the second pair of levels there lies 172 meV lower than the first, and the third 556 meV lower. The closest fit to one threefold level has a split-off energy of 410 meV. That doesn't count as a value, since levels so far apart may be unrelated, and fit by chance.", "Without the coupling, the conduction edge isn't a threefold level that lies clear of the other bands, so it gets no split-off energy.", "The remaining notes are on the crystal's structure and ground state.", "The crystal's relaxation moved far from the starting structure."]}, "run_times": {"this_property": ["r²SCAN single point (18 atoms, 24 k-points): 22 s on 4 vCPUs (Intel Xeon).", "r²SCAN single point (18 atoms, 90 k-points): 14 s on 16 vCPUs (Intel Xeon).", "r²SCAN single point with band energies, 2 runs (18 atoms, 24 k-points): 5 s (bands at 67 k-points) and 8 s (bands at 22 k-points) on 16 vCPUs.", "r²SCAN+SOC single point with band energies (18 atoms, 24 k-points, with a search for the band edges over many further k-points): 32 s on 16 vCPUs (Intel Xeon).", "Together these used 17 vCPU-minutes."]}}